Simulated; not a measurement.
{"title": "On ZnF₂(110), AlCl(CH₃)₂ hands one Cl to one Zn atom, and leaves with one of the surface's halogen atoms", "sort": "barrier of a ligand exchange", "process": "A model of a step in thermal atomic layer etching. Materials and reagents are varied systematically, so this pair needn't be a known or workable etch.", "equation": "F* + AlCl(CH₃)₂ → Cl* + AlF(CH₃)₂", "notation": "A star marks what is bound to the surface. Each gas is the one written molecule, though some would condense or form dimers, as those of Al and Ga do strongly.", "surface": "ZnF₂(110). The reacting atom is one of the top Zn atoms, chosen for its low coordination. It starts with 5 F as neighbours, of which no F is terminal. Only paths that hand the ligand to that atom were searched.", "series": [{"series": "On fluorides and fluorinated surfaces, AlCl(CH₃)₂ hands one Cl to a metal atom, and leaves with one of the surface's halogen atoms", "what_changes": "the surface", "here": "ZnF₂(110)"}, {"series": "On surfaces of ZnF₂, AlCl(CH₃)₂ hands one Cl to a metal atom, and leaves with one of the surface's halogen atoms", "what_changes": "the face or the site", "here": "ZnF₂(110)"}, {"series": "On the (110) face of a rutile difluoride, AlCl(CH₃)₂ hands one Cl to a metal atom, and leaves with one of the surface's halogen atoms", "what_changes": "the compound", "here": "ZnF₂"}, {"series": "On ZnF₂(110), a reagent hands one Cl to one Zn atom, and leaves with one of the surface's halogen atoms", "what_changes": "the reagent", "here": "AlCl(CH₃)₂"}, {"series": "On ZnF₂(110), a compound of Al hands one Cl to one Zn atom, and leaves with one of the surface's halogen atoms", "what_changes": "the ligands that stay", "here": "AlCl(CH₃)₂"}, {"series": "On ZnF₂(110), Al(CH₃)₂L hands one L to one Zn atom, and leaves with one of the surface's halogen atoms", "what_changes": "the ligand L", "here": "Cl"}, {"series": "On ZnF₂(110), AlCl(CH₃)₂ hands one Cl after another to one Zn atom", "what_changes": "the number that the atom has already", "here": 0}], "method": {"slab": "The slab was cut from the crystal, at r²SCAN+rVV10's lattice, as a stoichiometric and nonpolar one whose ending the learned potential PET-MAD chose. Both its sides were relaxed in r²SCAN+rVV10 before its lowest atoms were held. For this record DFT relaxed all but the 40 held atoms of the slab's 144 (Zn₄₈F₉₆), in a periodic cell of 13.24 by 14.13 Å at 62° (1.65 nm²) that is 25 Å high.", "dft": "Plane-wave PAW DFT, with a cutoff of 570 eV (around which the plane waves fade out), the Γ point alone, Gaussian smearing of 0.02 eV and a dipole correction. Each gas is one molecule in a box, at the same cutoff. Structures were converged on r²SCAN+rVV10's own forces, to 0.03 eV/Å unless a doubt says otherwise, by our optimiser, in which a learned potential only chooses the next point. Each energy is then a single point with a search for lower electronic states, magnetic ones included. The values in HSE06-D3(BJ), rev-vdW-DF2, RPBE and ωB97M-V are such single points on r²SCAN+rVV10's structures, and not those methods' own minima or saddles. RPBE has no dispersion term, so can put a state that dispersion binds, as it does a large adsorbed molecule, far too high.", "search": "Paths were searched with the potential PET-MAD (PET-MAD-S 1.6, learned from r²SCAN without spin), with D3(BJ) added. From 16 choices of reacting atoms it relaxed 226 poses with the bonds half made, tried to climb from 44 of them to saddles, and drove the bonds from 20 other starts, and found 29 paths, repeats included. The choices were of these sorts: Al goes to a bridging F that isn't bonded to that Zn atom; Al goes to a bridging F of the same Zn atom. 3 of the lowest paths were then tried in DFT. The record gives one that runs downhill from the gas if there is one, and otherwise the lowest, preferring those without side reactions. Each saddle has a negative curvature in DFT, and was followed down on both sides. A lower path, or another reaction altogether, may exist. Any barrier between the gas and the path's start wasn't searched for in DFT. Where a path's products lie above its saddle, it was ranked mostly by their energy in the potential. The potential also searched for deeper bound states, from about 30 starts in which the ligand had already passed. In r²SCAN+rVV10, none had a rise to the products over 0.1 eV above the path's largest.", "zero_point_terms": "They are harmonic, from the vibrations of 18 atoms at and around the reacting bonds, with all the others held.", "warnings": "The optimiser's points go through the program's interface for dynamics, which can warn of a trajectory's energy whenever the search jumps to an unrelated structure. A real change of electronic state at a given structure shows against its single point, and is then listed as a doubt."}, "known_errors": ["This sort missed our check against the temperatures at which chlorosilanes begin to exchange Cl for F on fluoride powders, which tests only an order. Over 14 cases, the path's highest point over the free reagent in r²SCAN+rVV10 put 16 of 22 like pairs (73%) in the measured order, where the mark was 75% and chance gives 50%. No other reagent or sort of surface was tested. Si(CH₃)₄, which doesn't react, lay above SiCl₄ on 5 of the 5 fluorides that have both values, where the mark was 5 of 6. No single step's measured barrier was found.", "A search with twice the effort and another seed led DFT to a highest saddle or a product over 0.1 eV lower in 8 of 28 repeated cases (by up to 1.19 eV), and to another sort of outcome in 3. On bare oxides alone, it found a lower one in 4 of 7. A finer k-mesh changed 14 cases' energies by 0.003 eV on average (0.4% of their mean size), and by at most 0.01.", "Molecules and crystals passed our check of the changes between like cases, against measured or tabulated enthalpies, which include the vibrations that these energies lack. r²SCAN+rVV10's mean errors, with their shares of the enthalpies' mean size, were 0.17 eV (5%) for 19 sublimations of halides, 0.10 eV (9%) for 13 gaseous dimers and adducts, 0.31 eV (33%) for 9 gas reactions that each exchange two to four F for Cl (half of it from InF₃ alone) and 0.33 eV (35%) for 4 reactions that form gaseous acetylacetonates. In the first two groups its values mostly lie above the enthalpies. On r²SCAN+rVV10's structures the four shares were 4, 8, 50 and 52% in HSE06-D3(BJ); 11, 10, 39 and 46% in rev-vdW-DF2; 43, 42, 41 and 53% in RPBE; 4, 5, 35 and 24% in ωB97M-V.", "Energies are electronic ones, extrapolated to no smearing, with no zero-point, thermal or entropy terms and no spin–orbit coupling. They hold for this slab and coverage, and the slab's size wasn't varied for this case."], "doubts": ["Some of these results are doubtful; see the notes after them."], "reacting_bonds": {"site_and_mechanism": "Al goes to a bridging F of the same Zn atom", "bonds_to_form": ["Cl146–Zn43", "Al145–F120"], "bonds_to_break": ["Al145–Cl146"], "bonds_free_to_break_or_stay": ["F120–Zn43"]}, "outcome": "One saddle was found on the path. The step's largest rise is from the path's start to the products apart.", "values": [{"quantity": "barrier", "definition": "The energy of the saddle less that of the path's start.", "eV": {"r²SCAN+rVV10": 0.37, "HSE06-D3(BJ)": 0.41, "rev-vdW-DF2": 0.34, "RPBE": 0.4, "ωB97M-V": 0.35}, "agreement": "The slab's 4 methods with dispersion span 0.07 eV, or 19% of r²SCAN+rVV10's value.", "zero_point_term_to_add_eV": {"r²SCAN+rVV10": 0.0}}, {"quantity": "saddle's energy from the gas", "definition": "The energy of the saddle less that of the reactants apart. It's negative where the saddle lies below the gas's level.", "eV": {"r²SCAN+rVV10": -1.85, "HSE06-D3(BJ)": -1.55, "rev-vdW-DF2": -1.39, "RPBE": 0.11, "ωB97M-V": -1.75}, "agreement": "The slab's 4 methods with dispersion agree on the sign, and span 0.46 eV, or 25% of r²SCAN+rVV10's value. RPBE, without dispersion, has the opposite sign to r²SCAN+rVV10.", "zero_point_term_to_add_eV": {"r²SCAN+rVV10": 0.07}}, {"quantity": "reverse barrier", "definition": "The energy of the saddle less that of the path's end.", "eV": {"r²SCAN+rVV10": 0.05, "HSE06-D3(BJ)": 0.04, "rev-vdW-DF2": 0.06, "RPBE": 0.04, "ωB97M-V": 0.04}, "agreement": "The slab's 4 methods with dispersion span 0.02 eV.", "zero_point_term_to_add_eV": {"r²SCAN+rVV10": -0.01}}, {"quantity": "largest rise", "definition": "Each method's own largest rise from one state to a later one, between the reactants and the products, among the states that it calculated. In r²SCAN+rVV10 it's from the path's start to the products apart.", "eV": {"r²SCAN+rVV10": 2.38, "HSE06-D3(BJ)": 2.11, "rev-vdW-DF2": 1.79, "RPBE": 0.52, "ωB97M-V": 2.21}, "agreement": "The slab's 4 methods with dispersion span 0.59 eV, or 25% of r²SCAN+rVV10's value.", "zero_point_term_to_add_eV": {"r²SCAN+rVV10": -0.06}}, {"quantity": "adsorption energy", "definition": "The energy of the path's start less that of the reactants apart. It's negative where the gas binds. That state is a chemically bound adduct, with Al145–F133 formed. Only places near the reacting sites were searched.", "eV": {"r²SCAN+rVV10": -2.22, "HSE06-D3(BJ)": -1.97, "rev-vdW-DF2": -1.73, "RPBE": -0.29, "ωB97M-V": -2.1}, "agreement": "The slab's 4 methods with dispersion agree on the sign, and span 0.49 eV, or 22% of r²SCAN+rVV10's value. RPBE, without dispersion, has the same sign as r²SCAN+rVV10.", "zero_point_term_to_add_eV": {"r²SCAN+rVV10": 0.07}}, {"quantity": "reaction energy", "definition": "The energy of the products apart less that of the reactants apart. It's negative where the step releases energy. The surface after was relaxed from this path's end, and may not be in its lowest form.", "eV": {"r²SCAN+rVV10": 0.16, "HSE06-D3(BJ)": 0.15, "rev-vdW-DF2": 0.05, "RPBE": 0.23, "ωB97M-V": 0.12}, "agreement": "The slab's 4 methods with dispersion agree on the sign, and span 0.11 eV, or 69% of r²SCAN+rVV10's value. RPBE, without dispersion, has the same sign as r²SCAN+rVV10.", "zero_point_term_to_add_eV": {"r²SCAN+rVV10": 0.0}}, {"quantity": "reaction energy before anything leaves", "definition": "The energy of the path's end less that of the reactants apart.", "eV": {"r²SCAN+rVV10": -1.9, "HSE06-D3(BJ)": -1.59, "rev-vdW-DF2": -1.45, "RPBE": 0.07, "ωB97M-V": -1.79}, "agreement": "The slab's 4 methods with dispersion agree on the sign, and span 0.45 eV, or 24% of r²SCAN+rVV10's value. RPBE, without dispersion, has the opposite sign to r²SCAN+rVV10.", "zero_point_term_to_add_eV": {"r²SCAN+rVV10": 0.08}}, {"quantity": "desorption energy of what leaves", "definition": "The energy of the products apart less that of the path's end. It includes the surface's relaxation afterwards, and no barrier to it was searched for.", "eV": {"r²SCAN+rVV10": 2.06, "HSE06-D3(BJ)": 1.74, "rev-vdW-DF2": 1.5, "RPBE": 0.16, "ωB97M-V": 1.9}, "agreement": "The slab's 4 methods with dispersion agree on the sign, and span 0.56 eV, or 27% of r²SCAN+rVV10's value. RPBE, without dispersion, has the same sign as r²SCAN+rVV10.", "zero_point_term_to_add_eV": {"r²SCAN+rVV10": -0.07}}, {"quantity": "reaction energy once the surface has settled", "definition": "The same equation's energy, with the surface after in the lowest form that a separate search found for the ligand on that atom. It was relaxed by DFT, at a cutoff of 570 eV throughout, and no path to it was calculated. This record's doubts don't cover that form.", "eV": {"r²SCAN+rVV10": -0.47, "rev-vdW-DF2": -0.53, "RPBE": -0.29, "HSE06-D3(BJ)": -0.45, "ωB97M-V": -0.5}, "agreement": "The slab's 4 methods with dispersion agree on the sign, and span 0.08 eV, or 17% of r²SCAN+rVV10's value. RPBE, without dispersion, has the same sign as r²SCAN+rVV10."}], "rate_constants": {"about": "log₁₀ of rates in s⁻¹ over one saddle at one site, by harmonic transition-state theory. Each takes its method's energies, and r²SCAN+rVV10's quantum vibrations of the atoms that the zero-point terms cover, with those under 50 cm⁻¹ raised to that. The spread is that of the methods with dispersion. It isn't the whole error, since tunnelling, other paths, anharmonic motion and the other atoms' entropy are left out. None is given where a barrier is too low for the theory, or from a molecule that the method binds by under 3kT. They haven't been checked against measurements, and aren't rates of growth or etching.", "tables": [{"of": "From the path's start over the saddle. The molecule can desorb instead, so this doesn't rank gases by how readily they react. The products lie above this saddle, so the whole step can be far slower.", "rates": [{"celsius": 150, "log10_per_second": {"r²SCAN+rVV10": 7.8, "HSE06-D3(BJ)": 7.2, "rev-vdW-DF2": 8.1, "RPBE": 7.4, "ωB97M-V": 8.0}, "spread_in_decades": 0.9}, {"celsius": 250, "log10_per_second": {"r²SCAN+rVV10": 8.6, "HSE06-D3(BJ)": 8.2, "rev-vdW-DF2": 8.8, "RPBE": 8.3, "ωB97M-V": 8.8}, "spread_in_decades": 0.6}, {"celsius": 350, "log10_per_second": {"r²SCAN+rVV10": 9.2, "HSE06-D3(BJ)": 8.8, "rev-vdW-DF2": 9.4, "RPBE": 9.0, "ωB97M-V": 9.3}, "spread_in_decades": 0.6}]}, {"of": "Backwards from the path's end over the saddle. The molecule can desorb instead, so this doesn't rank gases by how readily they react.", "rates": [{"celsius": 150, "log10_per_second": {"r²SCAN+rVV10": 11.9, "HSE06-D3(BJ)": 11.9, "rev-vdW-DF2": 11.7, "RPBE": null, "ωB97M-V": 12.0}, "spread_in_decades": 0.3}, {"celsius": 250, "log10_per_second": {"r²SCAN+rVV10": 12.0, "HSE06-D3(BJ)": 12.0, "rev-vdW-DF2": 11.8, "RPBE": null, "ωB97M-V": 12.0}, "spread_in_decades": 0.2}, {"celsius": 350, "log10_per_second": {"r²SCAN+rVV10": 12.0, "HSE06-D3(BJ)": 12.1, "rev-vdW-DF2": 11.9, "RPBE": null, "ωB97M-V": 12.1}, "spread_in_decades": 0.2}]}]}, "notes": ["The potential also found a route to the products apart with no saddle, whose top it puts at -0.4 eV, so the gas may be able to leave without crossing this one.", "The bond Al145–F120 is already made at the path's start, so the reagent is chemically bound there, and any barrier to that bond's forming is unknown."], "states": {"about": "All of these are r²SCAN+rVV10's, unless a key names another method. An atom's number is its place in the cell, and a bonded neighbour is any atom within about 1.3 times the sum of the covalent radii, which at a saddle can be a mere contact. Energies count from the surface before the step, with any arriving gas far away. An imaginary wavenumber is from DFT's curvature along a direction that the optimiser's model gave, so its size is a lower limit. A slab's gap and edges are those of the whole thin slab at its k-points, surface states and underside included, so they aren't the material's own. Where a molecule has no bound empty level, its LUMO is a state of its box. The dipole is the whole cell's, and is positive where its positive end is on top.", "in_order": [{"state": "the surface before the step", "is": "a minimum", "lengths_Å": {"F120–Zn43": 2.0}, "bonded_neighbours_Å": {"Zn43": "F87 1.96, F100 2.00, F97 2.00, F120 2.00, F123 2.00", "F120": "Zn43 2.00, Zn42 2.00, Zn36 2.09"}, "bader_charges_e": {"Zn43": 1.52, "F120": -0.76}, "gap_eV": {"r²SCAN+rVV10": 3.8, "HSE06-D3(BJ)": 5.56}, "band_edges_from_the_vacuum_eV": {"r²SCAN+rVV10": {"highest_filled": -8.33, "lowest_empty": -4.53}, "HSE06-D3(BJ)": {"highest_filled": -9.63, "lowest_empty": -4.06}}, "dipole_e_Å": -0.01}, {"state": "the arriving gas", "is": "a molecule of AlC₂H₆Cl", "lengths_Å": {"Al145–Cl146": 2.11}, "bonded_neighbours_Å": {"Al145": "C151 1.94, C147 1.94, Cl146 2.11", "Cl146": "Al145 2.11"}, "bader_charges_e": {"Al145": 2.36, "Cl146": -0.85}, "homo_lumo_gap_eV": {"r²SCAN+rVV10": 5.82, "HSE06-D3(BJ)": 6.49}}, {"state": "the path's start", "is": "a minimum", "energy_eV": -2.22, "lengths_Å": {"Cl146–Zn43": 2.26, "Al145–F120": 2.01, "Al145–Cl146": 2.38, "F120–Zn43": 2.19}, "bonded_neighbours_Å": {"Zn43": "F97 2.00, F100 2.01, F87 2.03, F123 2.13, F120 2.19, Cl146 2.26", "F120": "Al145 2.01, Zn36 2.10, Zn42 2.18, Zn43 2.19", "Al145": "F133 1.90, F134 1.98, F120 2.01, C147 1.95, C151 2.29, Cl146 2.38", "Cl146": "Zn43 2.26, Al145 2.38"}, "bader_charges_e": {"Zn43": 1.45, "F120": -0.85, "Al145": 2.51, "Cl146": -0.71, "sum over the atoms from the gas": 0.5}, "gap_eV": {"r²SCAN+rVV10": 2.44, "HSE06-D3(BJ)": 3.53}, "dipole_e_Å": -0.07, "other_bonds_since_the_reactants": "Zn42–C151, F133–Al145 and F134–Al145 formed"}, {"state": "the saddle", "is": "a saddle", "energy_eV": -1.85, "lengths_Å": {"Cl146–Zn43": 2.24, "Al145–F120": 1.91, "Al145–Cl146": 3.26, "F120–Zn43": 2.18}, "angles_deg": {"Al145–Cl146–Zn43": 72, "F120–Zn43–Cl146": 100, "Cl146–Al145–F120": 77, "Zn43–F120–Al145": 109}, "imaginary_wavenumber_per_cm": 76, "bonded_neighbours_Å": {"Zn43": "F97 1.99, F87 2.02, F100 2.03, F120 2.18, F123 2.19, Cl146 2.24", "F120": "Al145 1.91, Zn36 2.17, Zn43 2.18, Zn42 2.24", "Al145": "F133 1.81, F120 1.91, F134 1.95, C147 1.94, C151 2.19", "Cl146": "Zn43 2.24"}, "bader_charges_e": {"Zn43": 1.43, "F120": -0.86, "Al145": 2.5, "Cl146": -0.63}, "gap_eV": {"r²SCAN+rVV10": 2.84, "HSE06-D3(BJ)": 3.93}, "dipole_e_Å": 0.07, "other_bonds_since_the_reactants": "Zn42–C151, F133–Al145 and F134–Al145 formed"}, {"state": "the path's end", "is": "a minimum", "energy_eV": -1.9, "lengths_Å": {"Cl146–Zn43": 2.32, "Al145–F120": 1.86, "Al145–Cl146": 3.74, "F120–Zn43": 2.16}, "bonded_neighbours_Å": {"Zn43": "F97 1.99, F100 2.01, F87 2.04, F123 2.12, F120 2.16, Cl146 2.32", "F120": "Al145 1.86, Zn43 2.16, Zn36 2.25, Zn42 2.27", "Al145": "F133 1.78, F120 1.86, F134 1.98, C147 1.94, C151 2.20", "Cl146": "Zn43 2.32, Zn44 2.40"}, "bader_charges_e": {"Zn43": 1.44, "F120": -0.86, "Al145": 2.5, "Cl146": -0.6}, "gap_eV": {"r²SCAN+rVV10": 3.06, "HSE06-D3(BJ)": 4.16}, "dipole_e_Å": 0.19, "other_bonds_since_the_reactants": "Zn42–C151, Zn44–Cl146, F133–Al145 and F134–Al145 formed"}, {"state": "the surface after the step", "is": "a minimum", "lengths_Å": {"Cl146–Zn43": 2.33}, "bonded_neighbours_Å": {"Zn43": "F97 2.04, F100 2.07, F123 2.08, F87 2.10, F133 2.20, Cl146 2.33", "Cl146": "Zn43 2.33, Zn44 2.35"}, "bader_charges_e": {"Zn43": 1.45, "Cl146": -0.58}, "gap_eV": {"r²SCAN+rVV10": 3.43, "HSE06-D3(BJ)": 4.56}, "band_edges_from_the_vacuum_eV": {"r²SCAN+rVV10": {"highest_filled": -8.01, "lowest_empty": -4.58}, "HSE06-D3(BJ)": {"highest_filled": -8.67, "lowest_empty": -4.11}}, "dipole_e_Å": 0.0, "other_bonds_since_the_reactants": "Zn42–F133, Zn43–F133 and Zn44–Cl146 formed, and Zn34–F133 parted"}, {"state": "the leaving gas", "is": "a molecule of AlC₂H₆F", "lengths_Å": {"Al145–F120": 1.66}, "bonded_neighbours_Å": {"F120": "Al145 1.66", "Al145": "F120 1.66, C151 1.94, C147 1.94"}, "bader_charges_e": {"F120": -0.89, "Al145": 2.41}, "homo_lumo_gap_eV": {"r²SCAN+rVV10": 6.15, "HSE06-D3(BJ)": 6.68}}]}, "structures": {"about": "Positions in Å of the reacting groups and the atoms that hold them, with the vacuum along +z. The minima and saddles are r²SCAN+rVV10's. The slab is periodic in its plane, so two bonded atoms may be printed a cell apart.", "the path's start": "Zn36 6.50 4.69 13.50; Zn42 9.97 3.10 14.13; Zn43 10.09 6.31 13.94; Zn44 9.94 9.42 13.76; F87 9.85 6.27 11.93; F97 11.20 4.67 13.66; F100 11.24 7.95 13.76; F120 8.56 4.75 13.92; F123 8.68 7.90 13.82; F133 6.88 3.34 15.05; F134 6.84 5.95 15.11; Al145 8.07 4.59 15.86; Cl146 9.71 6.28 16.17; C147 7.34 4.51 17.67; H148 6.49 5.18 17.77; H149 7.00 3.50 17.92; H150 8.07 4.80 18.43; C151 9.68 2.98 16.15; H152 9.80 3.67 16.99; H153 9.03 2.16 16.46; H154 10.70 2.56 16.12", "the saddle": "Zn36 6.46 4.70 13.47; Zn42 9.97 3.12 14.08; Zn43 10.14 6.38 13.88; Zn44 9.92 9.27 13.90; F87 9.87 6.22 11.88; F97 11.20 4.72 13.67; F100 11.33 7.95 13.39; F120 8.57 4.86 13.96; F123 8.58 7.86 13.45; F133 6.90 3.37 15.12; F134 6.80 5.96 15.08; Al145 8.03 4.61 15.78; Cl146 9.89 7.30 15.90; C147 7.66 4.97 17.65; H148 6.72 5.50 17.77; H149 7.59 4.04 18.22; H150 8.44 5.58 18.11; C151 9.87 3.47 16.13; H152 10.19 4.37 16.67; H153 9.36 2.81 16.83; H154 10.85 2.98 15.98", "the path's end": "Zn36 6.43 4.71 13.48; Zn42 9.98 3.13 14.08; Zn43 10.14 6.45 13.87; Zn44 9.95 9.26 13.97; F87 9.85 6.20 11.87; F97 11.18 4.76 13.73; F100 11.36 7.91 13.25; F120 8.60 4.93 14.03; F123 8.57 7.80 13.44; F133 6.90 3.37 15.14; F134 6.75 5.94 15.07; Al145 8.03 4.60 15.77; Cl146 10.07 7.73 15.81; C147 7.83 5.21 17.60; H148 6.85 5.66 17.76; H149 7.97 4.40 18.32; H150 8.58 5.97 17.83; C151 9.84 3.40 16.13; H152 10.23 4.27 16.68; H153 9.26 2.79 16.82; H154 10.77 2.82 16.01"}, "notes_on_the_results": {"doubts": ["This path leaves the surface 0.63 eV above its lowest form, so its reaction energy, and any rise to its products, overstate what the exchange has to cost."]}, "run_times": ["search for a molecule's low forms with the learned potential OrbMol-v2, 2 runs (10 atoms): 18 to 21 s each on 8 vCPUs (AMD EPYC).", "search for the step's paths with the learned potential PET-MAD and D3(BJ) (154 atoms): 5,967 s on 16 vCPUs (AMD EPYC).", "r²SCAN+rVV10 relaxation, with the learned potential PET-MAD choosing the steps, 12 runs (144 to 154 atoms): 40 to 215 s each on 16 vCPUs (AMD EPYC, Intel Xeon).", "r²SCAN+rVV10 single point, with a search for lower electronic states, 15 runs (144 to 154 atoms): 64 to 328 s each on 16 vCPUs (AMD EPYC, Intel Xeon).", "r²SCAN+rVV10 relaxation of a molecule in the DFT code, with the learned potential PET-MAD choosing the steps, 3 runs (10 atoms): 17 to 21 s each on 8 vCPUs (AMD EPYC).", "r²SCAN+rVV10 single point of a molecule in the DFT code, with a search for lower electronic states, 5 runs (10 atoms): 26 to 54 s each on 8 vCPUs (AMD EPYC).", "r²SCAN+rVV10 search for saddles and their ends in the DFT code, with the learned potential PET-MAD choosing the steps (154 atoms): 1,727 s on 16 vCPUs (AMD EPYC).", "rev-vdW-DF2 single point of a molecule in the DFT code, with a search for lower electronic states, 4 runs (10 atoms): 17 to 37 s each on 8 vCPUs (AMD EPYC).", "RPBE single point of a molecule in the DFT code, with a search for lower electronic states, 4 runs (10 atoms): 11 to 16 s each on 8 vCPUs (AMD EPYC).", "HSE06-D3(BJ) single point of a molecule in the DFT code, with a search for lower electronic states, 4 runs (10 atoms): 26 to 37 s each on 8 vCPUs (AMD EPYC).", "ωB97M-V single point of a molecule in the DFT code, with a search for lower electronic states, 2 runs (10 atoms): 50 to 65 s each on 8 vCPUs (AMD EPYC).", "rev-vdW-DF2 single point, with a search for lower electronic states, 3 runs (144 atoms): 43 to 55 s each on 16 vCPUs (AMD EPYC).", "RPBE single point, with a search for lower electronic states, 3 runs (144 atoms): 31 to 42 s each on 16 vCPUs (AMD EPYC).", "HSE06-D3(BJ) single point, with a search for lower electronic states, 3 runs (144 atoms): 15 to 18 s each on one H200.", "ωB97M-V single point, with a search for lower electronic states, 2 runs (144 atoms): 37 to 46 s each on one H100.", "rev-vdW-DF2 single points on 4 structures in the DFT code, with a search for lower electronic states (154 atoms): 394 s on 16 vCPUs (AMD EPYC).", "RPBE single points on 4 structures in the DFT code, with a search for lower electronic states (154 atoms): 197 s on 16 vCPUs (AMD EPYC).", "HSE06-D3(BJ) single points on 4 structures in the DFT code, with a search for lower electronic states (154 atoms): 73 s on one H200.", "ωB97M-V single points on 4 structures in the DFT code, with a search for lower electronic states (154 atoms): 149 s on one H200.", "r²SCAN+rVV10 force constants by finite differences in the DFT code, 5 runs (144 to 154 atoms): 465 to 1,451 s each on 16 vCPUs (AMD EPYC).", "r²SCAN+rVV10 force constants by finite differences in the DFT code, 2 runs (10 atoms): 241 to 322 s each on 8 vCPUs (AMD EPYC).", "search for bound states with the learned potential PET-MAD and D3(BJ) (154 atoms): 444 s on 16 vCPUs (AMD EPYC).", "ωB97M-V single point, with a search for lower electronic states (144 atoms): 44 s on one H200.", "search for low forms with the learned potential PET-MAD and D3(BJ) (144 atoms): 1,253 s on 16 vCPUs (Intel Xeon).", "r²SCAN+rVV10 relaxation of a molecule in the DFT code, with the learned potential OrbMol-v2 choosing the steps, 2 runs (10 atoms): 19 to 28 s each on 16 vCPUs (AMD EPYC).", "a run of the DFT code that needed more memory, 2 runs (10 atoms): 33 to 49 s each on 8 vCPUs (AMD EPYC).", "ωB97M-V single point of a molecule in the DFT code, with a search for lower electronic states, 2 runs (10 atoms): 17 to 19 s each on one H200."]}